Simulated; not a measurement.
{"formula": "Lu2Ge2O7", "space_group": "Fd-3m", "property": "quasiparticle band gap", "method": {"name": "G₀W₀ from r²SCAN with the DFT code's correction for the incomplete basis and the self-energy's off-diagonal terms, without phonons or spin–orbit coupling, but for the values that name the coupling", "program": "The DFT code, with the basis correction and the off-diagonal terms from", "known_error": "In our tests on 3 compounds of Lu, G₀W₀ from r²SCAN with the basis correction and the self-energy's diagonal alone was 0.5 eV (8%) wider than the one measured band gap, of 5.79 eV. It lay from 0 to 0.12 eV below the 2 measured optical gaps, which excitons can lower, and differed from them by 4% in the median. Spin–orbit coupling was included in 2 of those tests. This record also has the off-diagonal terms, which usually narrow the gaps of Lu's oxides. With them and with spin–orbit coupling, in one compound of Lu, G₀W₀ from r²SCAN was 0.1 eV (1%) wider than the one measured band gap, of 5.79 eV."}, "notes": ["For the gap with spin–orbit coupling, each band edge is moved as the coupling moves it in r²SCAN.", "r²SCAN puts lutetium's filled 4f level too high, so the change that the coupling makes there may be far too large.", "Excitons absorb light below this gap: by some tens of meV in a covalent semiconductor, by up to several tenths of an eV in an oxide, and by 1 to 4 eV where molecular ions or separate groups, such as NO₂⁻ or VO₄³⁻, hold them.", "Coordinates of k are in the reciprocal axes of the conventional cell."], "caution": "Some of these results are doubtful; see the notes after them.", "structure": {"origin_choice": 2, "cell": {"a": 9.815}, "sites": [["Lu", "16c", 0, 0, 0], ["Ge", "16d", 0.5, 0.5, 0.5], ["O", "8a", 0.125, 0.125, 0.125], ["O", "48f", 0.4218, 0.125, 0.125]], "relaxed_in": "r²SCAN", "starting_structure": "a guess, made by putting other elements into another crystal's structure, and relaxing or resizing it with learned potentials"}, "values": {"band_gap_eV": 5.98, "gap_type": "indirect", "valence_top_at": "X", "conduction_bottom_at": "Γ", "least_direct_gap_eV": 6.23, "least_direct_gap_at": "Γ", "numerical_error_eV": 0.26, "quasiparticle_weight_at_valence_top": 0.79, "quasiparticle_weight_at_conduction_bottom": 0.84, "gap_between_the_same_states_in_r²SCAN_eV": 4.18, "gap_between_the_same_states_with_bare_exchange_eV": null, "band_gap_with_spin_orbit_eV": 5.94, "least_direct_gap_with_spin_orbit_eV": 6.04}, "ground_state": {"method": "r²SCAN", "program": "dft", "energy_above_hull_meV_per_atom": 0, "band_gap_eV": 4.11, "magnetic_order": "none"}, "notes_on_the_results": {"notes": ["In r²SCAN the valence-band top is at a point near k = (0.67, 0.67, 0), where G₀W₀'s band is too near its own top to tell which is higher.", "On 27 k-points, with the screening and the empty bands cut off at 100 eV, G₀W₀'s gap is an unconverged 6.00 eV between the two states that form the edges with the basis correction, but before the bands mix. Extrapolating the mesh, from 8 and 27 points, changes that by 0.00 eV. The DFT code's own correction for the incomplete basis, taken from two further runs on that finer mesh, one without it and one with it and with the program's own choice of bands and screening cutoff, changes it by +0.18 eV. The self-energy's off-diagonal terms, which let the bands mix, are from one more run on that mesh, and change the gap by −0.19 eV. An edge lies between the mesh's points, where the correction is interpolated. The numerical error is about ±0.26 eV, mostly from the basis. The basis's share of that error isn't measured for this crystal, but is taken as 40% of the correction, and at least 0.25 eV. That of the mixing isn't estimated, and is left out.", "An edge lies at a k-point that only the coarser mesh has, so the gap with bare exchange isn't given.", "Where r²SCAN mixes Lu's filled 4f levels into the valence top, the off-diagonal terms can undo part of that and raise the top, though no second code has checked by how much.", "The weights Z, the gaps between the same states and any remark on the bands' order are for the states before they mix.", "The compact f levels of Lu converge very slowly with the basis in GW, so where they form a band edge, the gap rests on the DFT code's correction for that basis, and may be off by a few tenths of an eV. Its accuracy isn't established for Lu, where the error may be larger.", "The quasiparticle equation is linearised, but for the off-diagonal terms' effect, which is the difference between its roots with and without them. The weights Z are from the runs without the basis correction.", "The DFT code gives the quasiparticle levels and their correction for the basis, and our own scripts extrapolate them in k-points and interpolate them onto a denser mesh of k-points."]}, "run_times": {"this_property": ["G₀W₀@r²SCAN quasiparticle energies with their ground state, 2 runs (22 atoms, 657 bands, 100 eV screening cutoff): 21 s (2×2×2 k-mesh) and 66 s (3×3×3 k-mesh) on 4 vCPUs (Intel Xeon).", "r²SCAN single point with band energies, 2 runs (22 atoms, 4×4×4 k-mesh): 11 s (bands at 2 k-points) and 13 s (bands at 1 k-point) on 4 vCPUs (Intel Xeon).", "G₀W₀@r²SCAN quasiparticle energies without the basis correction, with their ground state (22 atoms, 3×3×3 k-mesh, 657 bands, 100 eV screening cutoff): 2.0 min on 4 vCPUs (Intel Xeon).", "G₀W₀@r²SCAN quasiparticle energies with the basis correction, with their ground state (22 atoms, 3×3×3 k-mesh, 497 bands, 101 eV screening cutoff): 2.6 min on 4 vCPUs (Intel Xeon).", "G₀W₀@r²SCAN quasiparticle energies with the basis correction and off-diagonal terms, with their ground state (22 atoms, 3×3×3 k-mesh, 497 bands, 101 eV screening cutoff): 75 s on 4 vCPUs (Intel Xeon).", "r²SCAN+SOC single point with band energies (22 atoms, 4×4×4 k-mesh, with a search for the band edges over many further k-points): 15 s on 16 vCPUs (Intel Xeon).", "Together these used 35 vCPU-minutes."]}}